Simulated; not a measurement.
{"formula": "V2PtN", "space_group": "R-3m", "property": "magnetocrystalline anisotropy and orbital moments", "method": {"name": "r²SCAN with spin–orbit coupling, in the projected form, by second variation, summed by tetrahedra", "program": "dft", "known_error": "On 20 ferromagnetic metals in our tests, given their measured structures and orders, it had the measured easy direction for 16 and the anisotropy constant within a factor of two for 10, but another order can reverse its sign. r²SCAN has no unique form for spins that can tilt. On 60 random magnets with small cells, in the DFT code but with smearing, older PAW data and coarser k-meshes, the spin–orbit part in its multicollinear form, which we trust less, differed from the projected form's by a median of 21%, and had the other sign for 6. In the projected form, second variation came within 10% of self-consistent runs for 56 of the 58 of those that had both."}, "notes": ["In the calculated order, spins are opposed in all of the V–V pairs at 2.71 Å and in none at 2.88 Å. The real crystal's pattern can be another.", "With so heavy an element, second variation can be a third off a self-consistent result.", "The anisotropy is for 0 K, and includes the dipolar energy. We haven't tested the orbital moments against measurements."], "caution": "The crystal's structure or ground state is in some doubt; see the notes after the results.", "structure": {"cell": {"a": 2.88, "c": 19.468}, "sites": [["V", "6c", 0, 0, 0.2216], ["Pt", "3a", 0, 0, 0], ["N", "3b", 0, 0, 0.5]], "relaxed_in": "r²SCAN", "starting_structure": "a calculated one from the Alexandria database"}, "values": {"anisotropy_constant_MJ_per_m3": 1.12, "anisotropy_energy_meV_per_magnetic_atom": 0.16, "easy_axis": "c", "direction_is_clear_of_the_k_point_error": true, "orbital_moments_μB": {"spins along c": {"V": -0.004, "Pt": -0.007}, "spins along a": {"V": 0.009, "Pt": 0.0}}}, "ground_state": {"method": "r²SCAN", "program": "dft", "energy_above_hull_meV_per_atom": 90, "magnetic_order": "antiferromagnetic"}, "notes_on_the_results": {"notes": ["Spin–orbit coupling is added to the collinear state by second variation. In r²SCAN the spin moments within atomic spheres are V ±0.58, Pt ±0.08 μB.", "The easy axis is c. Spins at right angles to it, along a, cost 0.163 meV per magnetic atom more, so K = 1.12 MJ/m³, to within about 0.02 from the k-points and how they are summed.", "In meV per magnetic atom, the energy along a less that along c is made of +0.167 from spin–orbit coupling in second variation with smearing, +0.006 from removing the smearing and −0.010 from the dipolar fields between the atoms (without a sample's shape). Half the change in each element's spin–orbit energy is V +0.005, Pt +0.143, N +0.000. That splits what two elements cause together equally between them, and would add up to the first part if second order were exact.", "Orbital moments are means over a site's atoms, projected on orthogonalised (Löwdin) atomic orbitals, in second variation, and positive where parallel to the atom's spin.", "The dipolar part is summed over the spin density of the run without spin–orbit coupling. It leaves out each atom's field on itself, taking an atom to be all the points that lie nearest to it.", "In its projected form, r²SCAN sees the spin density only along the direction that is being tested, so a tilt of the spins away from that direction has no exchange field.", "The finest k-mesh has 3,872 points. The directions' energies are summed on it by tetrahedra, which have no smearing but converge more slowly with the k-mesh. The density, the spin and orbital moments and the elements' shares have a Gaussian smearing of 0.1 eV. The PAW data and the cutoff, of 627 eV, are the defaults of the DFT code.", "The remaining notes are on the crystal's structure and ground state.", "DFT often gives a metal weak moments that the real one lacks, so this one's may not be real."]}, "run_times": {"this_property": ["r²SCAN single point (8 atoms, 484 k-points, spin-polarised): 38 s on 4 vCPUs (Intel Xeon).", "NumPy and SciPy, dipolar sum over the spin density: 4 s on 4 vCPUs (Intel Xeon).", "r²SCAN single point with force-theorem magnetic anisotropy, continued from the converged state, 2 runs (8 atoms, 484 k-points, spin-polarised): 45 s and 4.1 min (3,872-point k-mesh for the non-self-consistent bands) on 4 vCPUs (Intel Xeon).", "Together these used 22 vCPU-minutes."]}}